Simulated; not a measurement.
{"property": "XPS core-level shifts at a defect", "host": "wurtzite ZnO", "formula": "ZnO", "space_group": "P6_3mc", "defect": "Ag on a site of Zn next to a vacancy of O", "symbol": "Ag_Zn–v_O(-1)", "charge": -1, "series": ["Core-level shifts of Ag in wurtzite ZnO", "Core-level shifts of the host's atoms around a guest on a site of Zn next to a vacancy of O in wurtzite ZnO"], "method": "Every value is calculated by DFT, and not measured, in the plane-wave PAW program VASP 6.6.1. The cell has 140 sites, on a lattice from r²SCAN in our DFT code, with one mean-value k-point, a cutoff of 410 eV, a finer grid for the density than usual and the PAW files Ag, O and Zn. The start is the lowest state of this charge in an earlier search of many sites, shapes and spins, in r²SCAN and HSE06. Its relaxation is in the meta-GGA r²SCAN, as a closed shell. That state's bonds, charges and core levels are used to choose at most three atoms, within 5.5 Å of the defect. On that structure, r²SCAN, the screened hybrid HSE06 and the GGA PBEsol give each one's binding energy as the difference of two total energies (ΔSCF), without and with a whole core hole. Its electron leaves the cell, the valence electrons relax, and the atoms and the other core electrons are held. The hole has no spin, and there is no spin–orbit coupling. Such an energy holds a constant of the PAW file, so only its shift is given, from a reference in the same supercell. Our own code aligns each cell with the perfect one by its far atoms' core levels, and takes out the potential of a charged defect's images, as Kumagai and Oba's point charges (Phys. Rev. B 89, 195205) in the crystal's calculated static permittivity. Bader charges are from critic2, with the smooth valence density summed in the whole density's basins, so they can differ from all-electron ones. The warm-ups start from neutral atoms' density, which in a charged cell draws a harmless warning from VASP's mixer (BRMIX).", "definitions": "A positive shift is to a higher binding energy. It's that between two peaks of one sample, with one Fermi level, in the limit of few defects. A defect that moves the Fermi level also moves all the peaks together, which isn't counted. A charged defect's own potential is counted, with no screening by free carriers or by a nearby defect of the other sign. The initial-state part is from the Kohn–Sham core level in the ground state, and the screening part is the rest, which is negative where the electrons screen the hole better than at the reference. The final state is the one that an SCF with a closed shell reached, and there are no satellites, widths or intensities. Few atoms lie beside a dilute defect, so a shift doesn't show that its peak could be seen. A small v is a vacancy.", "lab_check": "This method missed its lab check, whose mark was a mean miss of 25%. On 36 shifts of a host's atom with one or two known bonds changed, r²SCAN's mean miss was 0.63 eV, or 56% of the measured shifts' mean size (59% in HSE06 and 52% in PBEsol). Of the 34 that were measured at 0.3 eV or more, it gave 33 the right sign and 1 almost no shift, but it gave the smaller shift of Si–H in silicon the wrong sign. All are lines of O, C, Si, Ge or As, so no metal's line was checked, and none was measured at a lone defect in a bulk crystal. They are of the same bond at a surface, at an interface or in a film, where its strain, screening and charge differ. Our shift was too large in 13 of the 14 where our defect was charged (mostly O–H), and too small in 15 of the 22 where it was neutral. On 6 shifts between two forms of a guest, mostly in heavily doped or implanted samples, r²SCAN's mean miss was 2.55 eV (89%), with every sign right. Most of that miss is from two shifts in SiO₂ between forms of opposite charge, which it made about 2.5 times too large.", "known_error": "In our tests in r²SCAN, a cell about twice as large moved 35 shifts at 16 charged defects by a mean 0.02 eV (1.5% of their mean size) and at most 0.08, and 12 shifts at 6 neutral ones by a mean 0.04 eV (6%) and at most 0.15, at a deep defect in silicon. A cutoff of 600 eV with harder PAW files for the light elements moved 20 shifts by a mean 0.01 eV (0.7%). Like atoms' core levels in the perfect cells differ by up to 0.04 eV, and mostly by under 0.01, so a shift of under 0.1 eV means little. Searching 61 defects again, with three times the random moves, found a lower state at 7 of their 183 stable charges (4%).", "lines": [{"line": "Ag 3d", "atom": "Ag1", "which": "the defect's own Ag", "neighbours_in_r²SCAN": "3 O at 2.36 Å and 3 Zn at 2.55 to 2.56 Å", "Bader_charge_in_r²SCAN_e": 0.2, "against": "the line of Ag_Zn(-1) in the same crystal", "shift_eV": {"r²SCAN": 1.22, "HSE06": 1.14, "PBEsol": 1.17}, "agreement_between_methods": "The three methods agree on the sign. They span 0.08 eV, or 7% of their mean size.", "parts_in_r²SCAN_eV": {"initial_state": 1.94, "screening": -0.72}, "alignment_and_images_included_in_r²SCAN_eV": -0.03, "reference_sites_in_r²SCAN": [{"neighbours": "4 O at 2.28 to 2.30 Å", "Bader_charge_e": 0.54}]}, {"line": "Zn 2p", "atom": "Zn3", "which": "the Zn whose bonds the defect changes most, or one of several such, which is on or near a site of its own, 1.8 Å from the nearest part of the defect", "neighbours_in_r²SCAN": "3 O at 2.00 to 2.02 Å and 1 Ag at 2.55 Å", "Bader_charge_in_r²SCAN_e": 1.0, "against": "the line of Zn in the perfect crystal", "shift_eV": {"r²SCAN": -0.2, "HSE06": -0.22, "PBEsol": -0.17}, "agreement_between_methods": "The three methods agree on the sign. They span 0.05 eV, or 25% of their mean size.", "parts_in_r²SCAN_eV": {"initial_state": 0.37, "screening": -0.57}, "alignment_and_images_included_in_r²SCAN_eV": -0.31, "reference_sites_in_r²SCAN": [{"neighbours": "4 O at 1.97 to 1.98 Å", "Bader_charge_e": 1.27}]}, {"line": "O 1s", "atom": "O6", "which": "the O whose bonds the defect changes most, or one of several such, which is on or near a site of its own, 2.4 Å from the nearest part of the defect", "neighbours_in_r²SCAN": "3 Zn at 1.93 to 1.94 Å and 1 Ag at 2.36 Å", "Bader_charge_in_r²SCAN_e": -1.25, "against": "the line of O in the perfect crystal", "shift_eV": {"r²SCAN": -1.06, "HSE06": -1.12, "PBEsol": -1.0}, "agreement_between_methods": "The three methods agree on the sign. They span 0.12 eV, or 11% of their mean size.", "parts_in_r²SCAN_eV": {"initial_state": -0.94, "screening": -0.12}, "alignment_and_images_included_in_r²SCAN_eV": -0.3, "reference_sites_in_r²SCAN": [{"neighbours": "4 Zn at 1.97 to 1.98 Å", "Bader_charge_e": -1.27}]}], "structure_in_r²SCAN": {"shape": "One Ag lies 0.66 Å from a 4-fold site of Zn, with 3 O at 2.36 Å and 3 Zn at 2.55 to 2.56 Å. A 4-fold site of O is empty, 1.31 Å from the Ag.", "largest_force_eV_per_Å": 0.04, "triplet_above_the_closed_shell_at_this_structure_and_k_point_eV": 1.88, "nearest_and_most_shifted_atoms": {"columns": "atom, x, y and z (Å from the defect's middle), Bader charge (e), and initial-state shift (eV; Ag 3d, O 1s and Zn 2p) from its own site in the perfect crystal, or for one of the defect's own atoms from its reference", "rows": ["Ag1 0.536 -0.309 0.220 +0.20 +1.94", "Zn2 -2.004 -0.533 0.356 +1.01 +0.37", "Zn3 -0.538 2.005 0.360 +1.00 +0.37", "Zn4 -0.525 0.304 -2.028 +1.01 +0.38", "O5 1.069 -2.559 -0.249 -1.25 -0.92", "O6 2.755 0.354 -0.248 -1.25 -0.94", "O7 1.074 -0.621 2.502 -1.25 -0.92", "Zn8 -0.544 0.310 3.017 +1.26 -0.45", "O9 1.064 -0.615 -2.848 -1.27 -0.45", "O10 -2.120 -0.605 -2.813 -1.28 -0.34", "O11 -0.537 2.138 -2.815 -1.27 -0.33", "O12 -2.122 3.078 -0.209 -1.28 -0.30", "O13 -3.729 0.295 -0.208 -1.28 -0.31", "O14 -2.169 -0.617 2.365 -1.27 -0.39", "O15 -0.552 2.184 2.368 -1.27 -0.40", "O16 -2.159 -2.457 -0.210 -1.27 -0.40", "Zn17 2.687 0.301 -2.183 +1.27 -0.48", "Zn18 2.691 0.305 2.986 +1.27 -0.49", "Zn19 1.079 -2.483 2.988 +1.27 -0.48", "Zn20 2.673 -3.394 0.407 +1.27 -0.48", "Zn21 4.279 -0.622 0.410 +1.27 -0.49"]}, "references": {"Ag_Zn(-1)": "One Ag lies on a 4-fold site of Zn, with 4 O at 2.28 to 2.30 Å."}, "primitive_cell_Å": ["3.2354 0.0000 0.0000", "-1.6177 2.8020 0.0000", "0.0000 0.0000 5.2115"], "supercell_matrix": [[2, 4, -1], [1, -3, -1], [-4, -3, -1]], "nearest_image_Å": 12.4}, "run_times": ["r²SCAN relaxation in VASP, with core levels and a triplet's single point, 2 runs (139 to 140 atoms): 954 to 1,105 s each on 16 vCPUs (AMD EPYC).", "r²SCAN relaxation of the perfect cell in VASP, with core levels (140 atoms): 606 s on 16 vCPUs (AMD EPYC).", "r²SCAN single point in VASP, and its Bader charges in critic2, 3 runs (139 to 140 atoms): 339 to 525 s each on 16 vCPUs (AMD EPYC).", "r²SCAN single points without a core hole and with each, in VASP, from a semilocal warm-up, 4 runs (139 to 140 atoms): 548 to 2,567 s each on 16 vCPUs (AMD EPYC, Intel Xeon).", "HSE06 single point without a core hole, in VASP, from a semilocal warm-up, 3 runs (139 to 140 atoms): 999 to 1,681 s each on 16 vCPUs (AMD EPYC, Intel Xeon).", "HSE06 single point with a core hole, in VASP, from a semilocal warm-up, 6 runs (139 to 140 atoms): 1,057 to 2,031 s each on 16 vCPUs (AMD EPYC, Intel Xeon).", "PBEsol single points without a core hole and with each, in VASP, from a semilocal warm-up, 4 runs (139 to 140 atoms): 374 to 933 s each on 16 vCPUs (AMD EPYC).", "PBEsol single point without a core hole, in VASP, from a semilocal warm-up (140 atoms): 241 s on 16 vCPUs (AMD EPYC)."]}